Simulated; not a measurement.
{"formula": "Y2CuAu3Ge4", "space_group": "P-4m2", "property": "plasma frequency and Fermi velocity", "method": {"name": "r²SCAN", "program": "The DFT code and BoltzTraP2 26.3.1", "known_error": "In our tests on 28 metals, its plasma frequencies missed the measured ones by 13% in the median and were mostly too high, most of all in the magnets Fe and FeSn, at 1.7 and 2.6 times the measured."}, "notes": ["BoltzTraP2 interpolated the bands from 1734 irreducible k-points. The sums over the Fermi surface are at 300 K, without spin–orbit coupling. The plasma frequency is Drude's, unscreened. All electrons are taken to have one mean free path λ, which isn't calculated. Correlations that make electrons heavier are left out."], "values": {"plasma_frequency_eV": 3.67, "rms_fermi_velocity_1e5_m_per_s": 5.67, "resistivity_times_mean_free_path_1e-16_ohm_m2": 22.3, "lowest_plasma_frequency_eV": 2.14, "highest_plasma_frequency_eV": 4.23, "resistivity_times_mean_free_path_along_best_axis_1e-16_ohm_m2": 17.0, "resistivity_times_mean_free_path_along_worst_axis_1e-16_ohm_m2": 58.6}, "structure": {"cell": {"a": 4.144, "c": 11.203}, "sites": [["Y", "2g", 0, 0.5, 0.2253], ["Cu", "1a", 0, 0, 0], ["Au", "1b", 0.5, 0.5, 0], ["Au", "2g", 0, 0.5, 0.648], ["Ge", "1c", 0.5, 0.5, 0.5], ["Ge", "1d", 0, 0, 0.5], ["Ge", "2g", 0, 0.5, 0.8687]], "relaxed_in": "r²SCAN", "starting_structure": "a calculated one from the Alexandria database"}, "ground_state": {"method": "r²SCAN", "program": "dft", "energy_above_hull_meV_per_atom": 71, "magnetic_order": "none"}, "notes_on_the_results": {"notes": ["The plasma frequency is 4.23 eV in the ab plane and 2.14 along c, with a root mean square of 3.67. On their own k-mesh, these sums have 0.31 states per eV and atom at the Fermi level.", "The resistivity times λ is 17.0 × 10⁻¹⁶ Ω m² in the ab plane and 58.6 along c, with a harmonic mean of 22.3."]}, "run_times": {"this_property": ["r²SCAN single point with band energies (10 atoms, 256 k-points, bands at 50 k-points): 29 s on 4 vCPUs (AMD EPYC).", "r²SCAN single point with band energies, 9 runs (10 atoms, 256 k-points): from 16 s (bands at 115 k-points) to 48 s (bands at 693 k-points) on 16 vCPUs (AMD EPYC), summing to 5.0 min.", "BoltzTraP2, band interpolation and Boltzmann transport, 5 runs (10 atoms, 4 bands): from 4 s (270 irreducible k-points) to 17 s (1,734 irreducible k-points) on 4 vCPUs (Intel Xeon), summing to 38 s.", "Together these used 84 vCPU-minutes."]}}